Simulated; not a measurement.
{"material": "amorphous SiO₂/largely crystalline HfO₂ with an oxide layer of 75% Pb and 25% V", "family": "dipole layers between amorphous silica and largely crystalline hafnia", "design": {"dopant": "Pb", "codopant": "V", "share": 25}, "added_cations_1e14_per_cm2": {"Pb": 5.44, "V": 1.81}, "method": "Learned potentials made this structure. NEP89 quenched the two films, and PET-MAD relaxed them, and then, with every mass set to 25 u, melted the middle of the stack at 5000 K, held it at 3200 K for 4.5 ps, cooled it to 1400 K in 9 ps and then to 100 K, and relaxed it. r²SCAN at 500 eV (PAW, Γ point, dipole correction) then relaxed it for up to 12 steps, towards 0.12 eV/Å. Atoms tagged 0 stayed where the potentials put them, and those tagged 2 moved as one body. The undoped stacks' and crystalline oxides' values were calculated beforehand in the DFT code, with the same PAW files. A threshold shift is the vacuum step of a blank, which is the same stack with a layer of HfO₂, less this stack's.", "check_against_measurements": "This method missed its check: for six elements, differences between mean shifts were 0.32 V off, where 0.25 was allowed and predicting no change gives 0.44. That supports a large change's direction, and not its size. The other quantities are unchecked. No measured shift was compared for Pb. No measured shift was compared for V.", "limits": "There is no silicon channel, gate metal or fixed charge, and the layer was put at the interface by hand. The potentials have no explicit long-range electrostatics. PET-MAD's energies favour large dipoles more than r²SCAN's do, so it probably exaggerates differences between layers. The slab's free faces can set its gap. The melt's height is fixed by an assumed volume for each oxide, which the added thickness mostly repeats.", "note": "This is one small glass. Its step scatters from glass to glass by 0.6 to 1.2 V, depending on the layer, so only the mean of many is a prediction. A state's shares are as the DFT code divides it among the atoms, and another division would give other shares.", "zero_of_the_shifts": "The blank only adds HfO₂ to HfO₂, which should shift nothing, yet its vacuum step lies 0.26 ± 0.05 V from that of the stack with no layer, for an unknown cause. So the zero of these shifts is unsure by about that much, and those from the blank were mostly more negative than the measured ones.", "threshold_shift_of_all_cells_V": {"mean": -0.784, "standard_error": 0.07, "cells": 127, "mean_from_the_stack_with_no_layer": -0.523}, "r2SCAN": {"vacuum_step_hafnia_less_silica_eV": 0.043, "slab_gap_eV": 2.692, "highest_filled_state_shares": {"O": 0.73, "Si": 0.01, "Hf": 0.02, "Pb": 0.23, "V": 0.01}, "lowest_empty_state_shares": {"O": 0.27, "Si": 0.0, "Hf": 0.03, "Pb": 0.02, "V": 0.67}, "threshold_shift_V": -1.733, "largest_force_left_eV_per_angstrom": 0.523, "dopants": {"Pb": {"effective_coordination_number": 3.12, "oxygen_bond_angstrom": 2.299, "share_of_its_oxygens_on_Si": 0.13, "share_of_its_oxygens_on_Hf": 0.6}, "V": {"effective_coordination_number": 3.85, "oxygen_bond_angstrom": 1.704, "share_of_its_oxygens_on_Si": 0.0, "share_of_its_oxygens_on_Hf": 0.62}}, "Si_O_Si_bridges": 47, "oxygens_on_one_Si": 2, "O_O_bonds": 0}, "structure_from_the_learned_potentials": {"cell_angstrom": [10.5, 10.5, 30.0], "elements": "O O O O O O O O O Si O O Si Si O Si Si Si O O O O O O O Si O O O O O Si O O O O O O O O O O Si Si Si O Si O O O Si O O O Si Si O O Si Si Si O Si O Si Si O O Si O Si Si O Hf O O O O O O O Hf Hf O O O Hf Hf O Hf O O O Hf Hf O Hf O O O Hf O O O O O O Hf O O O O Hf O O Hf O Hf Hf O O O O Hf O Hf O O O O O Hf O Hf Hf O Hf Hf O Hf O Hf O O Pb V Pb V O O O O Pb O O Pb Pb O Pb O O O O", "tags": "1001000100101011101011011101100011011110001100100000001011101111101100002221211212211121211222111111121212112122211111221221121112222212212221221111111111111111111", "positions_angstrom": [[2.266, 2.41, 10.361], [7.977, 2.748, 7.007], [0.426, 9.484, 7.589], [1.565, 1.243, 12.636], [2.584, 2.646, 5.879], [4.185, 0.449, 6.34], [9.515, 9.741, 5.402], [1.609, 5.596, 10.013], [2.039, 4.202, 7.906], [7.746, 1.691, 8.202], [2.708, 9.243, 12.683], [6.371, 1.012, 7.745], [2.591, 1.029, 9.579], [0.568, 9.525, 5.963], [6.266, 2.167, 17.121], [5.284, 5.012, 9.753], [1.549, 5.456, 11.609], [9.56, 9.828, 8.377], [6.476, 10.379, 10.37], [1.297, 8.131, 5.465], [8.604, 6.052, 10.301], [4.156, 0.699, 9.741], [8.597, 4.931, 5.765], [8.667, 8.059, 11.981], [7.616, 2.121, 9.79], [2.234, 2.559, 11.97], [0.085, 3.268, 6.377], [8.438, 5.534, 12.933], [5.472, 6.137, 10.912], [8.351, 9.051, 7.621], [9.152, 0.88, 8.207], [5.559, 10.349, 6.998], [5.263, 4.605, 12.917], [0.241, 6.318, 12.02], [2.138, 6.81, 7.641], [1.789, 10.37, 10.405], [9.589, 9.397, 9.921], [6.401, 2.168, 12.092], [3.02, 5.854, 12.148], [9.245, 4.48, 8.349], [2.243, 1.184, 8.032], [7.773, 6.522, 7.716], [9.082, 6.476, 11.81], [4.334, 8.924, 12.56], [9.147, 3.828, 6.841], [1.614, 5.299, 5.582], [5.115, 3.211, 12.037], [8.038, 7.598, 5.38], [1.598, 0.23, 5.63], [6.657, 4.666, 8.976], [1.607, 3.85, 6.387], [4.051, 5.562, 8.899], [10.165, 6.702, 6.745], [6.602, 9.758, 5.859], [7.2, 1.148, 11.032], [1.216, 6.734, 6.306], [3.74, 2.567, 12.598], [5.137, 9.989, 13.404], [5.068, 9.858, 9.778], [2.69, 1.112, 6.462], [4.636, 6.03, 12.306], [4.765, 7.415, 13.101], [9.272, 9.488, 11.502], [4.526, 8.846, 10.909], [1.6, 10.209, 12.025], [8.066, 5.465, 8.897], [4.872, 3.624, 10.497], [8.433, 0.388, 11.807], [8.619, 6.443, 6.344], [5.19, 9.317, 8.23], [2.451, 5.576, 8.654], [8.099, 9.102, 6.01], [5.54, 3.95, 22.803], [4.07, 7.451, 24.19], [2.774, 2.204, 24.565], [7.029, 0.422, 19.002], [5.217, 9.2, 24.616], [9.445, 5.67, 20.79], [0.175, 2.276, 17.151], [8.07, 3.952, 22.613], [8.26, 3.212, 15.18], [6.656, 5.7, 23.094], [1.406, 2.204, 23.09], [9.488, 9.224, 20.776], [9.461, 2.125, 20.742], [6.926, 9.155, 20.934], [1.407, 9.202, 23.088], [0.347, 5.58, 19.219], [10.468, 2.2, 24.617], [3.107, 0.503, 20.473], [9.99, 7.43, 19.092], [2.775, 9.205, 24.563], [2.774, 5.706, 24.564], [4.07, 0.45, 24.193], [8.346, 3.902, 20.53], [1.689, 2.248, 20.933], [3.101, 3.908, 20.443], [7.019, 3.98, 19.043], [9.692, 0.394, 18.887], [6.925, 5.795, 20.916], [5.764, 2.199, 19.136], [2.82, 7.452, 22.606], [1.67, 9.123, 20.935], [5.215, 5.7, 24.616], [6.051, 5.982, 17.154], [8.024, 5.703, 24.57], [6.929, 2.184, 20.925], [5.662, 5.579, 19.301], [0.29, 3.953, 22.804], [4.508, 3.956, 18.847], [0.291, 7.453, 22.803], [10.468, 9.202, 24.616], [9.321, 7.452, 24.196], [7.332, 7.593, 18.845], [4.226, 2.222, 20.657], [8.476, 7.444, 20.565], [5.957, 8.965, 17.046], [5.666, 9.322, 19.296], [4.069, 3.95, 24.194], [8.07, 0.452, 22.611], [9.759, 3.906, 19.075], [8.026, 2.204, 24.571], [8.072, 7.451, 22.612], [0.391, 2.12, 19.232], [1.697, 5.77, 20.79], [6.657, 2.202, 23.096], [2.137, 7.799, 18.741], [1.714, 0.45, 19.042], [4.76, 7.451, 19.106], [2.82, 0.452, 22.607], [5.542, 0.452, 22.804], [9.323, 0.451, 24.194], [0.291, 0.452, 22.8], [1.405, 5.704, 23.09], [3.187, 7.472, 20.502], [5.217, 2.201, 24.62], [6.658, 9.202, 23.093], [8.332, 0.431, 20.512], [5.544, 7.451, 22.803], [9.32, 3.951, 24.197], [8.026, 9.204, 24.568], [0.436, 9.258, 19.273], [2.817, 3.952, 22.609], [10.467, 5.702, 24.618], [5.009, 0.131, 15.619], [6.879, 7.503, 17.159], [8.942, 3.402, 13.155], [2.246, 8.365, 16.992], [1.787, 3.859, 18.86], [1.363, 3.921, 12.227], [3.256, 9.636, 16.594], [0.147, 9.61, 12.341], [1.634, 3.827, 16.578], [0.587, 8.897, 16.973], [4.522, 0.465, 18.901], [8.7, 1.344, 16.591], [10.395, 7.036, 15.54], [4.198, 5.64, 20.745], [6.209, 3.91, 15.811], [8.149, 7.511, 16.13], [4.207, 9.262, 20.756], [2.38, 7.171, 15.869], [0.382, 5.578, 17.141]]}, "structure_after_r2SCAN": {"cell_angstrom": [10.5, 10.5, 30.0], "elements": "O O O O O O O O O Si O O Si Si O Si Si Si O O O O O O O Si O O O O O Si O O O O O O O O O O Si Si Si O Si O O O Si O O O Si Si O O Si Si Si O Si O Si Si O O Si O Si Si O Hf O O O O O O O Hf Hf O O O Hf Hf O Hf O O O Hf Hf O Hf O O O Hf O O O O O O Hf O O O O Hf O O Hf O Hf Hf O O O O Hf O Hf O O O O O Hf O Hf Hf O Hf Hf O Hf O Hf O O Pb V Pb V O O O O Pb O O Pb Pb O Pb O O O O", "tags": "1001000100101011101011011101100011011110001100100000001011101111101100002221211212211121211222111111121212112122211111221221121112222212212221221111111111111111111", "positions_angstrom": [[2.271, 2.454, 10.352], [7.977, 2.748, 7.007], [0.426, 9.484, 7.589], [1.521, 1.296, 12.615], [2.584, 2.646, 5.879], [4.185, 0.449, 6.34], [9.515, 9.741, 5.402], [1.601, 5.598, 10.003], [2.039, 4.202, 7.906], [7.746, 1.691, 8.202], [2.7, 9.306, 12.652], [6.371, 1.012, 7.745], [2.586, 1.062, 9.584], [0.568, 9.525, 5.963], [6.025, 2.922, 16.57], [5.284, 5.022, 9.761], [1.543, 5.503, 11.602], [9.56, 9.828, 8.377], [6.45, 10.361, 10.349], [1.297, 8.131, 5.465], [8.623, 6.101, 10.261], [4.148, 0.715, 9.732], [8.597, 4.931, 5.765], [8.644, 8.094, 11.968], [7.582, 2.106, 9.786], [2.213, 2.603, 11.962], [0.085, 3.268, 6.377], [8.405, 5.551, 12.856], [5.474, 6.144, 10.915], [8.351, 9.051, 7.621], [9.152, 0.88, 8.207], [5.559, 10.349, 6.998], [5.235, 4.642, 12.931], [0.226, 6.363, 11.992], [2.138, 6.81, 7.641], [1.752, 10.422, 10.39], [9.583, 9.412, 9.92], [6.361, 2.191, 12.08], [3.01, 5.904, 12.14], [9.245, 4.48, 8.349], [2.243, 1.184, 8.032], [7.773, 6.522, 7.716], [9.06, 6.521, 11.784], [4.33, 8.984, 12.484], [9.147, 3.828, 6.841], [1.614, 5.299, 5.582], [5.092, 3.249, 12.05], [8.038, 7.598, 5.38], [1.598, 0.23, 5.63], [6.657, 4.666, 8.976], [1.607, 3.85, 6.387], [4.051, 5.562, 8.899], [10.165, 6.702, 6.745], [6.602, 9.758, 5.859], [7.136, 1.14, 11.034], [1.216, 6.734, 6.306], [3.713, 2.603, 12.594], [5.211, 10.13, 13.085], [5.034, 9.853, 9.771], [2.69, 1.112, 6.462], [4.633, 6.079, 12.312], [4.757, 7.486, 13.062], [9.243, 9.52, 11.499], [4.435, 8.802, 10.82], [1.581, 10.258, 12.013], [8.066, 5.465, 8.897], [4.858, 3.644, 10.503], [8.387, 0.4, 11.801], [8.619, 6.443, 6.344], [5.19, 9.317, 8.23], [2.451, 5.576, 8.654], [8.099, 9.102, 6.01], [5.77, 4.739, 22.283], [4.301, 8.24, 23.67], [3.005, 2.993, 24.045], [7.226, 1.232, 18.477], [5.447, 9.989, 24.096], [9.662, 6.412, 20.235], [0.67, 2.941, 16.629], [8.3, 4.741, 22.093], [8.786, 3.154, 14.772], [6.887, 6.489, 22.574], [1.636, 2.992, 22.57], [9.733, 10.027, 20.248], [9.686, 2.908, 20.216], [7.185, 9.96, 20.44], [1.638, 9.991, 22.568], [0.557, 6.29, 18.699], [10.699, 2.989, 24.097], [3.334, 1.263, 19.978], [10.306, 8.192, 18.587], [3.006, 9.994, 24.043], [3.004, 6.495, 24.044], [4.301, 1.239, 23.673], [8.525, 4.658, 19.969], [1.905, 3.041, 20.419], [3.322, 4.705, 19.955], [7.228, 4.712, 18.394], [9.909, 1.173, 18.332], [7.175, 6.552, 20.341], [5.89, 2.937, 18.576], [3.051, 8.241, 22.086], [1.917, 9.898, 20.433], [5.446, 6.489, 24.096], [6.323, 6.876, 16.76], [8.255, 6.492, 24.05], [7.15, 2.994, 20.394], [5.85, 6.34, 18.797], [0.52, 4.742, 22.284], [4.675, 4.772, 18.36], [0.522, 8.242, 22.283], [10.699, 9.991, 24.096], [9.552, 8.241, 23.676], [7.668, 8.602, 18.317], [4.436, 2.996, 20.133], [8.745, 8.236, 20.05], [6.112, 9.771, 16.568], [5.912, 10.101, 18.821], [4.3, 4.739, 23.674], [8.301, 1.241, 22.091], [9.927, 4.641, 18.478], [8.257, 2.993, 24.051], [8.302, 8.24, 22.092], [0.632, 2.91, 18.73], [1.93, 6.585, 20.224], [6.888, 2.991, 22.576], [2.524, 8.835, 18.188], [1.927, 1.227, 18.556], [5.041, 8.226, 18.663], [3.05, 1.241, 22.087], [5.773, 1.241, 22.284], [9.553, 1.24, 23.674], [0.522, 1.241, 22.28], [1.636, 6.493, 22.57], [3.447, 8.275, 20.007], [5.447, 2.99, 24.1], [6.889, 9.991, 22.573], [8.532, 1.231, 19.988], [5.775, 8.24, 22.283], [9.551, 4.74, 23.677], [8.256, 9.993, 24.049], [0.695, 10.038, 18.788], [3.048, 4.741, 22.089], [10.698, 6.491, 24.098], [5.362, 0.922, 15.099], [7.134, 8.373, 16.666], [9.057, 3.415, 12.715], [2.522, 9.374, 16.453], [1.988, 4.635, 18.377], [1.345, 3.968, 12.223], [3.431, 10.675, 15.935], [0.122, 9.662, 12.333], [2.067, 4.579, 16.109], [0.807, 9.792, 16.467], [4.701, 1.191, 18.407], [9.754, 1.394, 15.887], [10.702, 7.818, 15.117], [4.432, 6.427, 20.285], [7.183, 4.598, 15.734], [8.369, 8.339, 15.576], [4.465, 10.044, 20.299], [2.658, 8.12, 15.403], [0.711, 6.318, 16.635]]}, "run_times": ["melt and quench of 2 cells with the learned potential PET-MAD, 64 runs (163 atoms): 3,244 to 5,828 s each on 4 vCPUs (AMD EPYC, Intel Xeon).", "r²SCAN relaxation, 127 runs (163 atoms): 108 to 819 s each on 16 vCPUs (AMD EPYC, Intel Xeon).", "HSE06 single point, 4 runs (163 atoms): 756 to 891 s each on 16 vCPUs (AMD EPYC)."]}